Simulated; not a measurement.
{"formula": "RbLiInI3", "space_group": "P2_1/m", "property": "relaxed structure and formation energy", "method": {"name": "r²SCAN+rVV10", "program": "our DFT code"}, "notes": ["The values with spin–orbit coupling rest on a further run, with no atom moved. All the others leave it out. In our tests on six compounds, our DFT code and VASP differed by 0.01 eV per atom on average in the coupling's effect on the formation energy.", "The hull is built from a list of measured and predicted phases of these elements, in the same method. Most of those were relaxed by a learned potential and then loosely by DFT, which in a few left the potential's cell as it was.", "A label such as I1 counts that element's sites, in the structure's order.", "The formation energy is relative to bcc Rb, bcc Li, fcc In and solid I₂.", "Our list of phases has no other structure of this formula, so none was compared.", "The gap of a halide in r²SCAN+rVV10 is typically 25 to 35% too narrow, by our tests."], "structure": {"cell": {"a": 10.502, "b": 4.69, "c": 10.596, "beta": 96.12}, "sites": [["Rb", "2e", 0.1486, 0.25, 0.1979], ["Li", "2e", 0.0928, 0.25, 0.5945], ["In", "2e", 0.6297, 0.25, 0.1739], ["I", "2e", 0.1226, 0.25, 0.8512], ["I", "2e", 0.6072, 0.25, 0.8717], ["I", "2e", 0.8286, 0.25, 0.518]], "relaxed_in": "r²SCAN+rVV10", "before_relaxation": {"source": "a calculated one from the Alexandria database", "space_group": "P2_1/m", "cell": {"a": 10.741, "b": 4.812, "c": 10.868, "beta": 98.23}, "sites": [["Rb", "2e", 0.1587, 0.25, 0.1987], ["Li", "2e", 0.089, 0.25, 0.5942], ["In", "2e", 0.6392, 0.25, 0.1617], ["I", "2e", 0.1145, 0.25, 0.8479], ["I", "2e", 0.5955, 0.25, 0.8566], ["I", "2e", 0.8301, 0.25, 0.5075]]}}, "values": {"formation_energy_eV_per_atom": -1.156, "energy_above_hull_meV_per_atom": 50, "cohesive_energy_eV_per_atom": 2.73, "band_gap_eV": 3.03, "gap_is_direct": false, "least_direct_gap_eV": 3.06, "density_g_per_cm3": 3.76, "volume_Å3_per_atom": 43.24, "magnetic_order": "none", "formation_energy_with_spin_orbit_eV_per_atom": -1.141, "band_gap_with_spin_orbit_eV": 2.94, "least_direct_gap_with_spin_orbit_eV": 2.97, "dimensions_of_bonding": 3, "is_polar": false, "nearest_neighbours_Å": {"Li–I": 2.7, "In–I": 3.19, "Rb–I": 3.61}, "neighbours": {"Rb": "7 I at 3.61 to 3.80 Å", "Li": "4 I (1 at 2.70, 2 at 2.79 and 1 at 2.81 Å) [LiI₄ tetrahedron, angles 102 to 115°]", "In": "5 I (1 at 3.19, 2 at 3.42 and 2 at 3.53 Å) [1 more I at 4.00 Å]", "I1": "1 Li at 2.70 Å, 2 In at 3.53 Å and 3 Rb (1 at 3.65 and 2 at 3.68 Å)", "I2": "3 In (1 at 3.19 and 2 at 3.42 Å) and 2 Rb at 3.61 Å", "I3": "3 Li (2 at 2.79 and 1 at 2.81 Å) and 2 Rb at 3.80 Å"}, "shortest_distances_of_other_pairs_Å": {"Li–Li": 3.53}, "lowest_mixture_of_other_formulas": [{"formula": "Rb2LiI3", "space_group": "Pnma", "share_of_atoms": 0.5, "formation_energy_eV_per_atom": -1.609, "structure_is_from": "Alexandria"}, {"formula": "InI", "space_group": "Cmcm", "share_of_atoms": 0.333, "formation_energy_eV_per_atom": -0.522, "structure_is_from": "the Materials Project"}, {"formula": "LiI", "space_group": "Fm-3m", "share_of_atoms": 0.167, "formation_energy_eV_per_atom": -1.365, "structure_is_from": "the Materials Project"}], "energy_above_that_mixture_meV_per_atom": 50}, "notes_on_the_results": {"notes": ["DFT reaches this structure both by itself and after a learned potential has taken the relaxation's first steps. No distortion of lower symmetry was looked for, except any that an order of spins or orbitals brings, so the crystal may be unstable against one.", "Through its 4 I, Li shares edges with 2 Li, and corners with 2 Li (Li–I–Li 114°) and 2 In. Through its 5 I, In shares edges with 4 In, and corners with 2 Li. That count leaves out Rb.", "No moments survive from a start with parallel spins.", "The band gap is indirect, from a point near k = (0.12, 0.09, −0.06) to the zone-boundary point k = (0.5, 0, −0.5). The least direct gap lies at the zone-boundary point k = (0.5, 0, −0.5). Here k is in the reciprocal axes of the conventional cell."], "on_the_method": {"known_error": "On compounds with a large volume per atom in our tests, it missed measured formation enthalpies by 0.06 eV per atom and volumes by 1.7% on average. Its competing phases and elements may have used any of our builds. Put on one zero, their energies agreed within 0.13 meV per atom in nine of ten, but about one magnetic run in fifty ended in another state."}}, "run_times": {"relaxation_and_ground_state": ["The learned potential PET-MAD, first guess at the structure, which DFT may not use (12 atoms): 10 s on 4 vCPUs (AMD EPYC).", "Our DFT code, r²SCAN+rVV10 single point, 3 runs (12 atoms): from 15 s (12 k-points) to 50 s (24 k-points, spin-polarised) on 4 vCPUs (Intel Xeon), summing to 1.9 min.", "Our DFT code, r²SCAN+rVV10 relaxation, 3 runs (12 atoms): from 11 s (12 k-points, 6 steps) to 22 s (24 k-points, 7 steps) on 16 vCPUs (Intel Xeon), summing to 48 s.", "Our DFT code, r²SCAN+rVV10 single point with band energies, 2 runs (12 atoms, 24 k-points): 12 s (bands at 31 k-points) and 22 s (bands at 73 k-points) on 16 vCPUs (Intel Xeon).", "Our DFT code, r²SCAN+rVV10+SOC single point with band energies (12 atoms, 12 k-points, bands at 15 k-points): 19 s on 16 vCPUs (Intel Xeon).", "Together these used 35 vCPU-minutes."]}}